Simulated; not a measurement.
{"formula": "SrCa2LaPt", "space_group": "P4/mmm", "property": "orbital make-up of the electronic states", "method": {"name": "r²SCAN, with Löwdin's projections of the states", "program": "our DFT code", "known_error": "In our tests on 61 crystals, our DFT code and VASP agreed within 0.05 eV on a centre and 1 point on a share nine times in ten, but another choice of orbitals often changes a share by 10 to 60% of itself, and typically moves a centre by 0.1 eV, or by 0.3 for an early metal's d and 0.7 for a metal's p."}, "notes": ["Our DFT code projects the states on free atoms' orbitals, made orthogonal by Löwdin's method, and our own script averages over energy, so counts and shares are approximate.", "A shell's centre is the mean energy of the middle 80% of its filled states, over all its element's atoms, and its marks are the means around their 10% and 90% points. Its count includes its share of the bonds, so a formally empty shell has one too.", "Energies are from the Fermi level, and states are counted down to −12 eV, or −17 for La 5d. A shell may have gaps between its marks, so its centre is a mean and needn't be a level. Weight in a distant band can pull a mark far out, and the centre too.", "Densities of states are of both spins, and are converged to about 5%, except beside narrow peaks and in dips. Those at the Fermi level are averaged over about 0.1 eV, so beside a steep edge they take in its tail.", "The rest of the states lies in shells that aren't named, such as most elements' outer s, or in no orbital, as between the atoms. Most metals' empty p shells aren't projected on, so their neighbours' counts and shares take in part of that weight.", "The empty d shells of Sr and Ca are projected on for the shares, and not for the counts.", "The d shells of Sr, Ca and La are wide enough to take in part of the neighbours' states, so their weight in the filled states and at the Fermi level can be too high.", "The f shell of La is empty in the free atom, so its count is mixed in from other states, and its weight in the filled states and at the Fermi level depends much on the projection.", "These states are calculated without spin–orbit coupling, which would split Pt 5d."], "values": {"filled_shells": {"La 5d": {"electrons_per_atom": 2.6, "centre_eV": -1.58, "lower_mark_eV": -4.1, "upper_mark_eV": -0.2}, "La 4f": {"electrons_per_atom": 0.2, "centre_eV": -2.41, "lower_mark_eV": -3.8, "upper_mark_eV": -0.2}, "Pt 5d": {"electrons_per_atom": 9.2, "centre_eV": -3.6, "lower_mark_eV": -4.0, "upper_mark_eV": -3.2}}, "states_at_the_fermi_level_per_eV_per_atom": 0.56, "mean_states_per_eV_per_atom_in_ranges_from_the_fermi_level": {"−1.5 to 0 eV": 0.66, "−0.3 to 0 eV": 0.68, "0 to 0.3 eV": 0.73, "0 to 1.5 eV": 1.3}, "shares_at_the_fermi_level_percent": {"La 5d": 28, "Sr 4d": 24, "Ca 3d": 21, "La 4f": 3, "Pt 5d": 3, "the rest": 21}, "states_at_the_fermi_level_per_eV_per_atom_of_its_element": {"Sr 4d": 0.67, "Ca 3d": 0.3, "La 5d": 0.78, "La 4f": 0.087, "Pt 5d": 0.071}}, "structure": {"cell": {"a": 5.842, "c": 5.613}, "sites": [["Sr", "1a", 0, 0, 0], ["Ca", "2e", 0, 0.5, 0.5], ["La", "1c", 0.5, 0.5, 0], ["Pt", "1d", 0.5, 0.5, 0.5]], "relaxed_in": "r²SCAN", "starting_structure": "a calculated one from the Alexandria database"}, "ground_state": {"method": "r²SCAN", "program": "our DFT code", "energy_above_hull_meV_per_atom": 32, "magnetic_order": "none"}, "notes_on_the_results": {"notes": ["Within 1.5 eV of the Fermi level the density of states, per eV and atom and averaged over about 0.1 eV, is highest (2.32) at +1.45 eV. Within 1.5 eV of the Fermi level it is lowest (0.19) at the lower end of that range."]}, "run_times": {"this_property": ["Our DFT code, r²SCAN single point with density of states, 2 runs (5 atoms, 252 k-points, 1,452-point k-mesh for the density of states): 32 to 35 s each on 4 vCPUs (AMD EPYC).", "Of these, the runs added for the analysis of the shells (methods run: r²SCAN) used 2.1 vCPU-minutes.", "Of these, the runs added for the analysis of the Fermi level (methods run: r²SCAN) used 2.3 vCPU-minutes.", "A calculation may also rest on runs that weren't added for it."]}}